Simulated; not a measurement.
{"material": "amorphous SiO₂ on monolayer WS₂", "family": "amorphous insulators on monolayer channels", "design": {"channel": "WS2", "host": "Si", "guest": "Si", "share": 0.1, "nitrogen": 0}, "what": "band alignment of amorphous SiO₂ and monolayer WS₂, as the mean of 6 stacks", "method": "A stack is periodic, with one perfect trigonal prismatic sheet of 12 formula units between the two faces of a film of the insulator. The film was melted and quenched alone by the learned potential PET-MAD, with every mass set to 25 u, and four hydrogens on each face, which extra anions balance (two H₂O in an oxide). Restraints kept it within 21 Å, the anions apart, and each hydrogen on an anion near its face. That potential, with D3's dispersion, laid the sheet on the film and set the stack's height. Then r²SCAN+rVV10 relaxed its atoms for up to about eight steps at Γ, and r²SCAN at one other k-point lined up the sheet and the film's middle by the potentials at their atoms. The insulator's edges are medians over 6 cells of the glass alone, which PET-MAD quenched and r²SCAN relaxed. They are from PBE0 with 1/ε∞ of exact exchange, in one snapshot of PET-MAD's zero-point and 300 K vibrations. The sheet is cut from the 2H crystal, as r²SCAN+rVV10 relaxes that. Its edges are the free sheet's in HSE06, each moved as spin–orbit coupling moves r²SCAN's. The code is our DFT code, but for the crystal, the spin–orbit shifts and the glass's ε∞, which are VASP's. VASP is version 6.6.1, in our patched build r9 for the channel, and its unpatched build for the permittivity. Stacks and cells of the glass are tested by their structures, with limits of our own, and those that fail are left out of the means. A stack fails if its film flew apart in the melt, if its film is polarised, if it holds a molecule of N₂, or if it partly crystallised. A cell of the glass fails for either of the last two reasons, and also counts as partly crystallised if neighbouring cations' bond-order vectors q₆ overlap by over 0.5 on average. One with a bond between two anions is also run in r²SCAN on 2×2×2 k-points, and fails unless it has a gap of at least 0.5 eV there. Any that fail several tests are counted under only one. The method's own check against measurements was made without these tests. A film counts as polarised if its ions' formal charges, such as −2 for O, add up to a dipole of over 15 e Å, or if its potential varies by over 1 eV with depth. That potential is r²SCAN's at the atoms, less the bulk glass's, averaged over each of six layers 3 Å deep, and without the part that the two surfaces share in the median of this design's films. In 1 of the 6 cells of the glass that count, the conduction edge passes over a different number of empty levels in the snapshot than at rest, so its shift with the vibrations is partly a change of level. The optical permittivity is from r²SCAN in VASP.", "check_against_measurements": {"summary": "This method failed its check, against 20 barriers for holes by photoemission on MoS₂ and WS₂ of one or more layers. A change of insulator was 1.31 eV off (root mean square), where 0.5 was allowed and predicting no change gives 1.28. The values were 1.0 eV off, and the worst, one each of TiO₂ and ZnO, 2.5 eV. Three changes of channel on silica were 0.95 eV off, against 0.57. Six conduction edges by internal photoemission were from 0.4 eV too low to 1.4 eV too high. These figures are from before hydrogen was tethered to the anions in the melt. The channel's gap, which the barrier for electrons subtracts, is unchecked, as are the density, the permittivity and the bonds.", "properties": {}}, "caveats": ["A stack has a gap if r²SCAN gives it over 0.3 eV at its one k-point. The others are averaged in, and the mean is unsound if they are the majority.", "By our own rule, a cell is partly crystallised if its cations' strongest Bragg peak is over half a perfect crystal's. Glassy ones have 0.15 to 0.4 of it, and some lie between.", "The hybrid's gaps of these glasses can miss those of real films by about 2 eV either way. Silica's is 9.9 eV against a measured 8.9 (Afanas'ev and Stesmans, 2000).", "The quick quench leaves defects in some films, such as molecules of water, or silicon with under four anions."], "caution": "Some of these results are doubtful; see the notes after them.", "against_photoemission": "In this design's mean, the barrier for holes is 0.89 eV above one group's measured value. In this design's estimate for four sheets, against channels of more than one layer, the insulator's conduction edge over the channel's valence edge is 0.59 eV above one group's measured value, and the barrier for holes is 0.77 eV above one group's measured value.", "percent_of_stacks_with_a_gap": 100.0, "channel_gap_ev": 2.09, "values": {"electron_barrier_ev": 2.878, "hole_barrier_ev": 4.862, "insulator_gap_ev": 9.83, "density_g_cm3": 2.308, "optical_permittivity": 2.179}, "standard_errors_of_sampling": {"electron_barrier_ev": 0.211, "hole_barrier_ev": 0.197, "insulator_gap_ev": 0.192, "density_g_cm3": 0.033, "optical_permittivity": 0.02}, "standard_deviation_between_stacks_ev": 0.397, "with_the_glass_edges_from": {"r2scan": {"electron_barrier_ev": 1.675, "hole_barrier_ev": 2.374}, "hse06": {"electron_barrier_ev": 1.906, "hole_barrier_ev": 3.264}, "dielectric_dependent_pbe0_at_rest": {"electron_barrier_ev": 2.997, "hole_barrier_ev": 5.119}}, "tests_of_the_structures": {"stacks": {"calculated": 16, "passed": 6, "polarised": 10}, "cells_of_the_glass": {"calculated": 6, "passed": 6}}, "estimate_for_four_sheets": {"how": "No such stack was calculated. Four free sheets' edges are placed by the potentials at their outermost sheet's atoms, in the monolayer's line-up. They are from a 6×6 k-mesh, which can widen the gap by about 0.1 eV.", "electron_barrier_ev": 2.913, "hole_barrier_ev": 5.243, "channel_gap_ev": 1.674}, "definitions": "The barrier for holes is the channel's valence edge less the insulator's, and that for electrons is the insulator's conduction edge less the channel's. By our own rule, the glass's valence edge passes over one filled level for every 20 anions, which in oxides usually puts it 0.2 to 0.7 eV under the highest, and with nitrogen can put it further. Its conduction edge passes over up to as many empty levels that are spread over fewer than ten atoms.", "notes_on_the_results": {"caveats": ["The barriers rest on the dipoles of the film's faces, which the potential and the assumed amount of hydrogen set, and the standard errors leave that out. The potential feels no long-range field, and nothing keeps a film unpolarised. So a stack's barriers are for the film's middle, between faces whose own can differ by up to 1 eV in the stacks that count. An insulator that is grown on a sheet may meet it quite differently, and its screening of the sheet's gap isn't included."]}, "run_times": ["r²SCAN and HSE06 on the channel in our DFT code, 2 runs (3 to 12 atoms): 22 to 28 s each on 16 vCPUs (AMD EPYC, Intel Xeon).", "melt, quench and vibrations of the glass with PET-MAD, 6 runs (117 atoms): 2,438 to 2,602 s each on 4 vCPUs (AMD EPYC).", "r²SCAN relaxation of the glass in our DFT code, 6 runs (117 atoms): 114 to 294 s each on 16 vCPUs (AMD EPYC, Intel Xeon).", "levels of the glass in our DFT code, once with HSE06 and twice with dielectric-dependent PBE0, 6 runs (117 atoms): 205 to 374 s each on 16 vCPUs (AMD EPYC, Intel Xeon).", "melt and quench of the film with PET-MAD, 16 runs (138 atoms): 1,742 to 2,291 s each on 4 vCPUs (AMD EPYC).", "relaxation of the sheet on the film with PET-MAD and D3, 16 runs (174 atoms): 296 to 808 s each on 4 vCPUs (AMD EPYC, Intel Xeon).", "r²SCAN+rVV10 relaxation of the stack in our DFT code, 16 runs (174 atoms): 62 to 359 s each on 16 vCPUs (AMD EPYC, Intel Xeon)."]}